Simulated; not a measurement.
{"material": "amorphous La₀.₅Ta₀.₅O₁.₂₂N₀.₅₂ on GaN", "family": "amorphous insulators on GaN and silicon carbide", "design": {"channel": "GaN", "host": "Ta", "guest": "La", "share": 0.5, "nitrogen": 0.3}, "what": "one periodic stack of amorphous La₀.₅Ta₀.₅O₁.₂₂N₀.₅₂ and GaN(0001), with two interfaces", "formula": "Ga120La19Ta19H18N142O52", "method": "Quenched from the melt with the learned potential PET-MAD, and partly relaxed in r²SCAN with the channel's inner planes held. The barriers use this stack's line-up, HSE06 edges for the channel, and dielectric-dependent PBE0 edges for the vibrating glass. The channel is two mirrored halves, whose backs are capped with hydrogen and face each other across a gap.", "check_against_measurements": {"summary": "Barriers for holes were compared with 18 photoemission values from three groups, mostly of simple oxides on GaN. A change of insulator within one group's values was 0.63 eV off, against 1.03 eV for predicting no change, but among the metal oxides alone it was hardly better than predicting no change. Barriers for electrons failed the same check (1.6 eV off, no better than no change), and oxynitrides, the interface's own dipole and the other properties are unchecked.", "properties": {"barrier for holes": {"bar": "missed, with an error in a change of 0.63 eV, where 0.5 was allowed and predicting no change gives 1.03", "least_change_taken_as_resolved": "0.65 eV"}}, "failed": {"barrier for electrons": "an error in a change of 1.63 eV, against a bar of 0.50 and 1.60 for predicting no change"}}, "known_limit": "Against 12 measured cases on GaN and SiC, ten of this method's conduction edges were within about 0.8 eV, as often high as low. MgO's was about 3 eV too low, and that of an oxide of Al and Ti 1.5 eV too high. So a change in the barrier for electrons between insulators was no better than predicting none.", "caveats": ["By our own rule, a cell is partly crystallised if its cations' strongest Bragg peak is over half a perfect crystal's. Glassy ones have 0.15 to 0.4 of it, and some lie between.", "The hybrid's gaps of these glasses can miss those of real films by about 2 eV either way. Silica's is 9.9 eV against a measured 8.9 (Afanas'ev and Stesmans, 2000), and MgO's barriers on GaN are 2.3 eV for holes and 0.1 for electrons, against a measured 1.2 and 2.8 (Supardan and colleagues, 2019)."], "against_photoemission": "This very pair wasn't compared. In the check's La₂O₃ on GaN, the barrier for holes is 0.97 eV below one group's measured value. In the check's Ta₂O₅ on GaN, the insulator's conduction edge over the channel's valence edge is 0.78 eV above one group's measured value, and the barrier for holes is 0.44 eV above one group's measured value. Nitrogen moves the valence edge, and this design may miss by another amount.", "quench_ps": 13.8, "partly_crystallised": false, "strongest_bragg_peak_of_the_cations": 0.318, "barriers_ev": {"electrons": 1.178, "holes": -0.09}, "r2scan_gap_at_one_k_point_ev": 1.295, "largest_force_left_ev_angstrom": 0.112, "structure_from_learned_potential": {"lattice_angstrom": [[9.567, 5.524, 0.0], [-9.567, 5.524, 0.0], [0.0, 0.0, 48.074]], "sites_fractional": [["Ga", 0.9997, 0.5087, 0.5833], ["Ga", 0.1707, 0.8409, 0.5851], ["Ga", 0.997, 0.0019, 0.5749], ["Ga", 0.1643, 0.3359, 0.5736], ["Ga", 0.3348, 0.6724, 0.5857], ["Ga", 0.3351, 0.1754, 0.5842], ["Ga", 0.512, 0.5063, 0.5818], ["Ga", 0.6709, 0.8374, 0.5849], ["Ga", 0.5018, 0.0016, 0.5856], ["Ga", 0.6691, 0.3371, 0.586], ["Ga", 0.8336, 0.667, 0.5833], ["Ga", 0.8308, 0.1715, 0.5834], ["N", 0.1694, 0.6727, 0.5709], ["N", 0.3356, 0.0073, 0.5712], ["N", 0.1656, 0.1686, 0.5686], ["N", 0.3367, 0.5022, 0.5713], ["N", 0.5014, 0.8344, 0.571], ["N", 0.5033, 0.336, 0.57], ["N", 0.6722, 0.6741, 0.5692], ["N", 0.8339, 0.0082, 0.5695], ["N", 0.6646, 0.1692, 0.5707], ["N", 0.8329, 0.5023, 0.5694], ["N", 0.0008, 0.8361, 0.5703], ["N", 0.9991, 0.3393, 0.5697], ["Ga", 0.1675, 0.6677, 0.5301], ["Ga", 0.3344, 0.0006, 0.5305], ["Ga", 0.1687, 0.1662, 0.5272], ["Ga", 0.3373, 0.5041, 0.5288], ["Ga", 0.5003, 0.8341, 0.5304], ["Ga", 0.5015, 0.3333, 0.5297], ["Ga", 0.6682, 0.6685, 0.5292], ["Ga", 0.8304, 0.0005, 0.5285], ["Ga", 0.6647, 0.1669, 0.5302], ["Ga", 0.8321, 0.4994, 0.5295], ["Ga", 0.0002, 0.8306, 0.5288], ["Ga", 0.9966, 0.334, 0.5283], ["N", 0.0, 0.5, 0.5163], ["N", 0.1667, 0.8333, 0.5163], ["N", 0.0, 0.0, 0.5163], ["N", 0.1667, 0.3333, 0.5163], ["N", 0.3333, 0.6667, 0.5163], ["N", 0.3333, 0.1667, 0.5163], ["N", 0.5, 0.5, 0.5163], ["N", 0.6667, 0.8333, 0.5163], ["N", 0.5, 0.0, 0.5163], ["N", 0.6667, 0.3333, 0.5163], ["N", 0.8333, 0.6667, 0.5163], ["N", 0.8333, 0.1667, 0.5163], ["Ga", 0.0, 0.5, 0.4756], ["Ga", 0.1667, 0.8333, 0.4756], ["Ga", 0.0, 0.0, 0.4756], ["Ga", 0.1667, 0.3333, 0.4756], ["Ga", 0.3333, 0.6667, 0.4756], ["Ga", 0.3333, 0.1667, 0.4756], ["Ga", 0.5, 0.5, 0.4756], ["Ga", 0.6667, 0.8333, 0.4756], ["Ga", 0.5, 0.0, 0.4756], ["Ga", 0.6667, 0.3333, 0.4756], ["Ga", 0.8333, 0.6667, 0.4756], ["Ga", 0.8333, 0.1667, 0.4756], ["N", 0.1667, 0.6667, 0.4623], ["N", 0.3333, 1.0, 0.4623], ["N", 0.1667, 0.1667, 0.4623], ["N", 0.3333, 0.5, 0.4623], ["N", 0.5, 0.8333, 0.4623], ["N", 0.5, 0.3333, 0.4623], ["N", 0.6667, 0.6667, 0.4623], ["N", 0.8333, 1.0, 0.4623], ["N", 0.6667, 0.1667, 0.4623], ["N", 0.8333, 0.5, 0.4623], ["N", 0.0, 0.8333, 0.4623], ["N", 1.0, 0.3333, 0.4623], ["Ga", 0.1667, 0.6667, 0.4216], ["Ga", 0.3333, 1.0, 0.4216], ["Ga", 0.1667, 0.1667, 0.4216], ["Ga", 0.3333, 0.5, 0.4216], ["Ga", 0.5, 0.8333, 0.4216], ["Ga", 0.5, 0.3333, 0.4216], ["Ga", 0.6667, 0.6667, 0.4216], ["Ga", 0.8333, 1.0, 0.4216], ["Ga", 0.6667, 0.1667, 0.4216], ["Ga", 0.8333, 0.5, 0.4216], ["Ga", 0.0, 0.8333, 0.4216], ["Ga", 1.0, 0.3333, 0.4216], ["N", 0.0, 0.5, 0.4082], ["N", 0.1667, 0.8333, 0.4082], ["N", 0.0, 0.0, 0.4082], ["N", 0.1667, 0.3333, 0.4082], ["N", 0.3333, 0.6667, 0.4082], ["N", 0.3333, 0.1667, 0.4082], ["N", 0.5, 0.5, 0.4082], ["N", 0.6667, 0.8333, 0.4082], ["N", 0.5, 0.0, 0.4082], ["N", 0.6667, 0.3333, 0.4082], ["N", 0.8333, 0.6667, 0.4082], ["N", 0.8333, 0.1667, 0.4082], ["Ga", 0.0, 0.5, 0.3675], ["Ga", 0.1667, 0.8333, 0.3675], ["Ga", 0.0, 0.0, 0.3675], ["Ga", 0.1667, 0.3333, 0.3675], ["Ga", 0.3333, 0.6667, 0.3675], ["Ga", 0.3333, 0.1667, 0.3675], ["Ga", 0.5, 0.5, 0.3675], ["Ga", 0.6667, 0.8333, 0.3675], ["Ga", 0.5, 0.0, 0.3675], ["Ga", 0.6667, 0.3333, 0.3675], ["Ga", 0.8333, 0.6667, 0.3675], ["Ga", 0.8333, 0.1667, 0.3675], ["N", 0.1667, 0.6667, 0.3542], ["N", 0.3333, 1.0, 0.3542], ["N", 0.1667, 0.1667, 0.3542], ["N", 0.3333, 0.5, 0.3542], ["N", 0.5, 0.8333, 0.3542], ["N", 0.5, 0.3333, 0.3542], ["N", 0.6667, 0.6667, 0.3542], ["N", 0.8333, 1.0, 0.3542], ["N", 0.6667, 0.1667, 0.3542], ["N", 0.8333, 0.5, 0.3542], ["N", 0.0, 0.8333, 0.3542], ["N", 1.0, 0.3333, 0.3542], ["H", 0.3333, 1.0, 0.333], ["H", 0.1667, 0.1667, 0.333], ["H", 0.3333, 0.5, 0.333], ["H", 0.5, 0.8333, 0.333], ["H", 0.6667, 0.6667, 0.333], ["H", 0.6667, 0.1667, 0.333], ["H", 0.8333, 0.5, 0.333], ["H", 0.0, 0.8333, 0.333], ["H", 1.0, 0.3333, 0.333], ["Ga", 0.9976, 0.4916, 0.0045], ["Ga", 0.173, 0.8142, 0.002], ["Ga", 0.0074, 0.9912, 0.9986], ["Ga", 0.1737, 0.3394, 0.9998], ["Ga", 0.3282, 0.6801, 0.0009], ["Ga", 0.3335, 0.1664, 0.9991], ["Ga", 0.5046, 0.502, 0.9973], ["Ga", 0.667, 0.8331, 0.9979], ["Ga", 0.5003, 0.0013, 0.0004], ["Ga", 0.6679, 0.3314, 0.0012], ["Ga", 0.8369, 0.6645, 0.9974], ["Ga", 0.8413, 0.1644, 0.0014], ["N", 0.1593, 0.6519, 0.0185], ["N", 0.3327, 0.9984, 0.0129], ["N", 0.1684, 0.1676, 0.0124], ["N", 0.3402, 0.5104, 0.0114], ["N", 0.5035, 0.8368, 0.0134], ["N", 0.4997, 0.3329, 0.0127], ["N", 0.6712, 0.6685, 0.0116], ["N", 0.8388, 0.9943, 0.0124], ["N", 0.6713, 0.165, 0.0133], ["N", 0.8319, 0.4986, 0.0142], ["N", 0.0063, 0.8252, 0.0125], ["N", 0.0035, 0.3272, 0.0147], ["Ga", 0.1663, 0.6655, 0.0569], ["Ga", 0.3334, 0.0004, 0.0539], ["Ga", 0.1666, 0.1666, 0.0534], ["Ga", 0.3347, 0.5019, 0.0531], ["Ga", 0.5011, 0.8338, 0.054], ["Ga", 0.4996, 0.3337, 0.0536], ["Ga", 0.6674, 0.667, 0.0528], ["Ga", 0.834, 0.9984, 0.0534], ["Ga", 0.6674, 0.1665, 0.0541], ["Ga", 0.8329, 0.5009, 0.0544], ["Ga", 0.0002, 0.8317, 0.0535], ["Ga", 0.0008, 0.3322, 0.0549], ["N", 0.0, 0.5, 0.0673], ["N", 0.1667, 0.8333, 0.0673], ["N", 0.0, 0.0, 0.0673], ["N", 0.1667, 0.3333, 0.0673], ["N", 0.3333, 0.6667, 0.0673], ["N", 0.3333, 0.1667, 0.0673], ["N", 0.5, 0.5, 0.0673], ["N", 0.6667, 0.8333, 0.0673], ["N", 0.5, 0.0, 0.0673], ["N", 0.6667, 0.3333, 0.0673], ["N", 0.8333, 0.6667, 0.0673], ["N", 0.8333, 0.1667, 0.0673], ["Ga", 0.0, 0.5, 0.108], ["Ga", 0.1667, 0.8333, 0.108], ["Ga", 0.0, 0.0, 0.108], ["Ga", 0.1667, 0.3333, 0.108], ["Ga", 0.3333, 0.6667, 0.108], ["Ga", 0.3333, 0.1667, 0.108], ["Ga", 0.5, 0.5, 0.108], ["Ga", 0.6667, 0.8333, 0.108], ["Ga", 0.5, 0.0, 0.108], ["Ga", 0.6667, 0.3333, 0.108], ["Ga", 0.8333, 0.6667, 0.108], ["Ga", 0.8333, 0.1667, 0.108], ["N", 0.1667, 0.6667, 0.1214], ["N", 0.3333, 1.0, 0.1214], ["N", 0.1667, 0.1667, 0.1214], ["N", 0.3333, 0.5, 0.1214], ["N", 0.5, 0.8333, 0.1214], ["N", 0.5, 0.3333, 0.1214], ["N", 0.6667, 0.6667, 0.1214], ["N", 0.8333, 1.0, 0.1214], ["N", 0.6667, 0.1667, 0.1214], ["N", 0.8333, 0.5, 0.1214], ["N", 0.0, 0.8333, 0.1214], ["N", 1.0, 0.3333, 0.1214], ["Ga", 0.1667, 0.6667, 0.1621], ["Ga", 0.3333, 1.0, 0.1621], ["Ga", 0.1667, 0.1667, 0.1621], ["Ga", 0.3333, 0.5, 0.1621], ["Ga", 0.5, 0.8333, 0.1621], ["Ga", 0.5, 0.3333, 0.1621], ["Ga", 0.6667, 0.6667, 0.1621], ["Ga", 0.8333, 1.0, 0.1621], ["Ga", 0.6667, 0.1667, 0.1621], ["Ga", 0.8333, 0.5, 0.1621], ["Ga", 0.0, 0.8333, 0.1621], ["Ga", 1.0, 0.3333, 0.1621], ["N", 0.0, 0.5, 0.1754], ["N", 0.1667, 0.8333, 0.1754], ["N", 0.0, 0.0, 0.1754], ["N", 0.1667, 0.3333, 0.1754], ["N", 0.3333, 0.6667, 0.1754], ["N", 0.3333, 0.1667, 0.1754], ["N", 0.5, 0.5, 0.1754], ["N", 0.6667, 0.8333, 0.1754], ["N", 0.5, 0.0, 0.1754], ["N", 0.6667, 0.3333, 0.1754], ["N", 0.8333, 0.6667, 0.1754], ["N", 0.8333, 0.1667, 0.1754], ["Ga", 0.0, 0.5, 0.2161], ["Ga", 0.1667, 0.8333, 0.2161], ["Ga", 0.0, 0.0, 0.2161], ["Ga", 0.1667, 0.3333, 0.2161], ["Ga", 0.3333, 0.6667, 0.2161], ["Ga", 0.3333, 0.1667, 0.2161], ["Ga", 0.5, 0.5, 0.2161], ["Ga", 0.6667, 0.8333, 0.2161], ["Ga", 0.5, 0.0, 0.2161], ["Ga", 0.6667, 0.3333, 0.2161], ["Ga", 0.8333, 0.6667, 0.2161], ["Ga", 0.8333, 0.1667, 0.2161], ["N", 0.1667, 0.6667, 0.2294], ["N", 0.3333, 1.0, 0.2294], ["N", 0.1667, 0.1667, 0.2294], ["N", 0.3333, 0.5, 0.2294], ["N", 0.5, 0.8333, 0.2294], ["N", 0.5, 0.3333, 0.2294], ["N", 0.6667, 0.6667, 0.2294], ["N", 0.8333, 1.0, 0.2294], ["N", 0.6667, 0.1667, 0.2294], ["N", 0.8333, 0.5, 0.2294], ["N", 0.0, 0.8333, 0.2294], ["N", 1.0, 0.3333, 0.2294], ["H", 0.3333, 1.0, 0.2506], ["H", 0.1667, 0.1667, 0.2506], ["H", 0.3333, 0.5, 0.2506], ["H", 0.5, 0.8333, 0.2506], ["H", 0.6667, 0.6667, 0.2506], ["H", 0.6667, 0.1667, 0.2506], ["H", 0.8333, 0.5, 0.2506], ["H", 0.0, 0.8333, 0.2506], ["H", 1.0, 0.3333, 0.2506], ["N", 0.1465, 0.9069, 0.678], ["La", 0.0695, 0.1623, 0.9365], ["O", 0.6878, 0.3407, 0.9629], ["N", 0.7457, 0.6994, 0.6718], ["O", 0.7754, 0.6007, 0.7845], ["Ta", 0.4681, 0.4277, 0.827], ["O", 0.5412, 0.6661, 0.7181], ["O", 0.8474, 0.1541, 0.9614], ["O", 0.8379, 0.2124, 0.6203], ["Ta", 0.7653, 0.1281, 0.7129], ["O", 0.2683, 0.2248, 0.9035], ["N", 0.9634, 0.2136, 0.7217], ["Ta", 0.7264, 0.7715, 0.7058], ["O", 0.9848, 0.5104, 0.6213], ["La", 0.278, 0.6466, 0.7656], ["N", 0.5045, 0.146, 0.6942], ["N", 0.058, 0.4123, 0.6622], ["La", 0.2417, 0.073, 0.8622], ["La", 0.6759, 0.6861, 0.9295], ["O", 0.822, 0.7349, 0.7338], ["O", 0.3274, 0.6503, 0.6236], ["O", 0.5364, 0.5199, 0.6202], ["Ta", 0.0388, 0.2514, 0.6802], ["O", 0.1604, 0.8536, 0.6227], ["La", 0.9177, 0.5893, 0.7522], ["O", 0.8245, 0.7109, 0.8889], ["O", 0.6605, 0.0626, 0.7499], ["Ta", 0.8577, 0.4955, 0.9448], ["O", 0.3086, 0.5889, 0.8918], ["O", 0.8638, 0.1254, 0.8065], ["O", 0.1348, 0.9091, 0.8988], ["N", 0.5365, 0.4231, 0.7236], ["Ta", 0.8532, 0.3503, 0.6441], ["N", 0.3125, 0.3844, 0.851], ["La", 0.2572, 0.6688, 0.8516], ["N", 0.0777, 0.382, 0.7759], ["O", 0.8031, 0.2108, 0.6767], ["Ta", 0.3409, 0.185, 0.7821], ["O", 0.0606, 0.9062, 0.8262], ["O", 0.9916, 0.4705, 0.9661], ["N", 0.6513, 0.8506, 0.958], ["La", 0.2842, 0.9341, 0.7145], ["O", 0.7754, 0.4479, 0.6735], ["La", 0.586, 0.5915, 0.7644], ["O", 0.5111, 0.4011, 0.6697], ["Ta", 0.9375, 0.3128, 0.8084], ["O", 0.5187, 0.7569, 0.7724], ["Ta", 0.6801, 0.5223, 0.6449], ["Ta", 0.673, 0.0223, 0.9457], ["La", 0.2603, 0.9327, 0.9427], ["O", 0.5184, 0.0328, 0.9605], ["O", 0.5218, 0.8694, 0.8532], ["N", 0.8373, 0.6463, 0.9571], ["Ta", 0.3011, 0.4097, 0.8893], ["O", 0.3619, 0.8408, 0.6771], ["N", 0.0256, 0.596, 0.9173], ["La", 0.3024, 0.4146, 0.6387], ["O", 0.311, 0.2056, 0.6206], ["O", 0.8185, 0.3647, 0.7864], ["Ta", 0.6199, 0.3351, 0.7021], ["O", 0.1002, 0.3405, 0.9017], ["O", 0.5896, 0.121, 0.8031], ["O", 0.1567, 0.7111, 0.7375], ["N", 0.7337, 0.9519, 0.6996], ["N", 0.4849, 0.21, 0.7589], ["La", 0.921, 0.3843, 0.8804], ["La", 0.377, 0.0737, 0.6498], ["O", 0.335, 0.1579, 0.9603], ["Ta", 0.1824, 0.8543, 0.8091], ["O", 0.1806, 0.3587, 0.9613], ["O", 0.4938, 0.9876, 0.6235], ["O", 0.1805, 0.1775, 0.7614], ["O", 0.4863, 0.49, 0.9035], ["O", 0.7524, 0.4077, 0.9113], ["La", 0.5063, 0.3181, 0.9308], ["O", 0.2728, 0.8932, 0.8454], ["La", 0.207, 0.5694, 0.9389], ["O", 0.0339, 0.9774, 0.961], ["La", 0.5454, 0.8311, 0.6527], ["N", 0.011, 0.6354, 0.8595], ["O", 0.3752, 0.8711, 0.9062], ["La", 0.6014, 0.9148, 0.8057], ["N", 0.2616, 0.7608, 0.9699], ["Ta", 0.1265, 0.3014, 0.7472], ["O", 0.5216, 0.501, 0.959], ["O", 0.832, 0.6652, 0.6217], ["La", 0.9747, 0.89, 0.6487], ["La", 0.1632, 0.6854, 0.6549], ["O", 0.7093, 0.8622, 0.6212], ["O", 0.2454, 0.9777, 0.7781], ["Ta", 0.6615, 0.2229, 0.7642], ["Ta", 0.5893, 0.2308, 0.8367], ["O", 0.577, 0.6215, 0.8199], ["O", 0.7854, 0.2768, 0.8404], ["N", 0.3961, 0.1988, 0.821], ["N", 0.2315, 0.3125, 0.6894], ["O", 0.4206, 0.5823, 0.6708], ["O", 0.0617, 0.417, 0.8374], ["N", 0.7526, 0.3251, 0.7298], ["N", 0.5083, 0.1376, 0.8714], ["N", 0.6326, 0.4216, 0.8406], ["Ta", 0.5259, 0.9782, 0.8836], ["Ta", 0.4154, 0.4652, 0.7012], ["O", 0.294, 0.4668, 0.7359], ["O", 0.0158, 0.1247, 0.6524], ["O", 0.0471, 0.6793, 0.7963], ["O", 0.4025, 0.3919, 0.7882], ["Ta", 0.9965, 0.7178, 0.8927], ["La", 0.832, 0.656, 0.8293], ["N", 0.6922, 0.0408, 0.9058], ["O", 0.3239, 0.7799, 0.8052], ["N", 0.6928, 0.3663, 0.6249]]}, "structure_after_r2scan": {"lattice_angstrom": [[9.567, 5.524, 0.0], [-9.567, 5.524, 0.0], [0.0, 0.0, 48.074]], "sites_fractional": [["Ga", 0.9971, 0.5067, 0.584], ["Ga", 0.1689, 0.839, 0.5856], ["Ga", 0.9963, 0.0012, 0.5763], ["Ga", 0.1635, 0.3351, 0.5742], ["Ga", 0.3325, 0.6695, 0.5861], ["Ga", 0.3352, 0.174, 0.5843], ["Ga", 0.5092, 0.5045, 0.5823], ["Ga", 0.6692, 0.8355, 0.5853], ["Ga", 0.5013, 0.9991, 0.5853], ["Ga", 0.6675, 0.3357, 0.5864], ["Ga", 0.8303, 0.6641, 0.584], ["Ga", 0.8289, 0.1703, 0.584], ["N", 0.1672, 0.6707, 0.5712], ["N", 0.3344, 0.0052, 0.5713], ["N", 0.1649, 0.1676, 0.5688], ["N", 0.3354, 0.501, 0.5709], ["N", 0.4999, 0.8315, 0.5709], ["N", 0.5021, 0.3354, 0.5699], ["N", 0.6702, 0.6721, 0.5694], ["N", 0.833, 0.0072, 0.5698], ["N", 0.6638, 0.168, 0.5705], ["N", 0.8316, 0.5012, 0.5695], ["N", 0.9985, 0.8344, 0.5707], ["N", 0.9979, 0.3382, 0.57], ["Ga", 0.1671, 0.6674, 0.5306], ["Ga", 0.3342, 0.0003, 0.5307], ["Ga", 0.1684, 0.166, 0.5277], ["Ga", 0.3371, 0.5039, 0.5291], ["Ga", 0.5, 0.8336, 0.5306], ["Ga", 0.5016, 0.3334, 0.53], ["Ga", 0.6681, 0.6682, 0.5296], ["Ga", 0.8305, 0.0005, 0.529], ["Ga", 0.6646, 0.1669, 0.5304], ["Ga", 0.8319, 0.4994, 0.5298], ["Ga", 0.9998, 0.8306, 0.5294], ["Ga", 0.9963, 0.3341, 0.5288], ["N", 0.0, 0.5, 0.5163], ["N", 0.1667, 0.8333, 0.5163], ["N", 0.0, 0.0, 0.5163], ["N", 0.1667, 0.3333, 0.5163], ["N", 0.3333, 0.6667, 0.5163], ["N", 0.3333, 0.1667, 0.5163], ["N", 0.5, 0.5, 0.5163], ["N", 0.6667, 0.8333, 0.5163], ["N", 0.5, 0.0, 0.5163], ["N", 0.6667, 0.3333, 0.5163], ["N", 0.8333, 0.6667, 0.5163], ["N", 0.8333, 0.1667, 0.5163], ["Ga", 0.0, 0.5, 0.4756], ["Ga", 0.1667, 0.8333, 0.4756], ["Ga", 0.0, 0.0, 0.4756], ["Ga", 0.1667, 0.3333, 0.4756], ["Ga", 0.3333, 0.6667, 0.4756], ["Ga", 0.3333, 0.1667, 0.4756], ["Ga", 0.5, 0.5, 0.4756], ["Ga", 0.6667, 0.8333, 0.4756], ["Ga", 0.5, 0.0, 0.4756], ["Ga", 0.6667, 0.3333, 0.4756], ["Ga", 0.8333, 0.6667, 0.4756], ["Ga", 0.8333, 0.1667, 0.4756], ["N", 0.1667, 0.6667, 0.4623], ["N", 0.3333, 1.0, 0.4623], ["N", 0.1667, 0.1667, 0.4623], ["N", 0.3333, 0.5, 0.4623], ["N", 0.5, 0.8333, 0.4623], ["N", 0.5, 0.3333, 0.4623], ["N", 0.6667, 0.6667, 0.4623], ["N", 0.8333, 1.0, 0.4623], ["N", 0.6667, 0.1667, 0.4623], ["N", 0.8333, 0.5, 0.4623], ["N", 0.0, 0.8333, 0.4623], ["N", 1.0, 0.3333, 0.4623], ["Ga", 0.1667, 0.6667, 0.4216], ["Ga", 0.3333, 1.0, 0.4216], ["Ga", 0.1667, 0.1667, 0.4216], ["Ga", 0.3333, 0.5, 0.4216], ["Ga", 0.5, 0.8333, 0.4216], ["Ga", 0.5, 0.3333, 0.4216], ["Ga", 0.6667, 0.6667, 0.4216], ["Ga", 0.8333, 1.0, 0.4216], ["Ga", 0.6667, 0.1667, 0.4216], ["Ga", 0.8333, 0.5, 0.4216], ["Ga", 0.0, 0.8333, 0.4216], ["Ga", 1.0, 0.3333, 0.4216], ["N", 0.0, 0.5, 0.4082], ["N", 0.1667, 0.8333, 0.4082], ["N", 0.0, 0.0, 0.4082], ["N", 0.1667, 0.3333, 0.4082], ["N", 0.3333, 0.6667, 0.4082], ["N", 0.3333, 0.1667, 0.4082], ["N", 0.5, 0.5, 0.4082], ["N", 0.6667, 0.8333, 0.4082], ["N", 0.5, 0.0, 0.4082], ["N", 0.6667, 0.3333, 0.4082], ["N", 0.8333, 0.6667, 0.4082], ["N", 0.8333, 0.1667, 0.4082], ["Ga", 0.0, 0.5, 0.3675], ["Ga", 0.1667, 0.8333, 0.3675], ["Ga", 0.0, 0.0, 0.3675], ["Ga", 0.1667, 0.3333, 0.3675], ["Ga", 0.3333, 0.6667, 0.3675], ["Ga", 0.3333, 0.1667, 0.3675], ["Ga", 0.5, 0.5, 0.3675], ["Ga", 0.6667, 0.8333, 0.3675], ["Ga", 0.5, 0.0, 0.3675], ["Ga", 0.6667, 0.3333, 0.3675], ["Ga", 0.8333, 0.6667, 0.3675], ["Ga", 0.8333, 0.1667, 0.3675], ["N", 0.1667, 0.6667, 0.3542], ["N", 0.3333, 1.0, 0.3542], ["N", 0.1667, 0.1667, 0.3542], ["N", 0.3333, 0.5, 0.3542], ["N", 0.5, 0.8333, 0.3542], ["N", 0.5, 0.3333, 0.3542], ["N", 0.6667, 0.6667, 0.3542], ["N", 0.8333, 1.0, 0.3542], ["N", 0.6667, 0.1667, 0.3542], ["N", 0.8333, 0.5, 0.3542], ["N", 0.0, 0.8333, 0.3542], ["N", 1.0, 0.3333, 0.3542], ["H", 0.3333, 1.0, 0.333], ["H", 0.1667, 0.1667, 0.333], ["H", 0.3333, 0.5, 0.333], ["H", 0.5, 0.8333, 0.333], ["H", 0.6667, 0.6667, 0.333], ["H", 0.6667, 0.1667, 0.333], ["H", 0.8333, 0.5, 0.333], ["H", 0.0, 0.8333, 0.333], ["H", 1.0, 0.3333, 0.333], ["Ga", 0.9957, 0.4911, 0.0044], ["Ga", 0.1712, 0.813, 0.0018], ["Ga", 0.0068, 0.9918, 0.9986], ["Ga", 0.1714, 0.3377, 0.9994], ["Ga", 0.3268, 0.6798, 0.0005], ["Ga", 0.3328, 0.165, 0.9991], ["Ga", 0.5031, 0.5007, 0.9973], ["Ga", 0.6654, 0.8322, 0.9982], ["Ga", 0.4983, 0.0006, 0.0005], ["Ga", 0.6667, 0.331, 0.001], ["Ga", 0.8345, 0.6646, 0.9977], ["Ga", 0.8388, 0.1636, 0.0012], ["N", 0.1581, 0.6506, 0.0184], ["N", 0.331, 0.9968, 0.0132], ["N", 0.1682, 0.1676, 0.0125], ["N", 0.3382, 0.5092, 0.0111], ["N", 0.5016, 0.8361, 0.0134], ["N", 0.4988, 0.332, 0.0128], ["N", 0.669, 0.6676, 0.0119], ["N", 0.8378, 0.9943, 0.0124], ["N", 0.67, 0.1645, 0.0133], ["N", 0.8306, 0.4984, 0.0142], ["N", 0.0051, 0.8254, 0.0125], ["N", 0.0016, 0.3264, 0.0145], ["Ga", 0.1661, 0.6654, 0.0568], ["Ga", 0.3332, 0.0003, 0.0539], ["Ga", 0.1667, 0.1668, 0.0532], ["Ga", 0.3344, 0.5019, 0.0528], ["Ga", 0.5006, 0.8337, 0.0539], ["Ga", 0.4995, 0.3335, 0.0534], ["Ga", 0.667, 0.6668, 0.0529], ["Ga", 0.8339, 0.9985, 0.0533], ["Ga", 0.6672, 0.1665, 0.054], ["Ga", 0.8327, 0.5008, 0.0543], ["Ga", 0.0001, 0.8317, 0.0533], ["Ga", 0.0006, 0.3321, 0.0547], ["N", 0.0, 0.5, 0.0673], ["N", 0.1667, 0.8333, 0.0673], ["N", 0.0, 0.0, 0.0673], ["N", 0.1667, 0.3333, 0.0673], ["N", 0.3333, 0.6667, 0.0673], ["N", 0.3333, 0.1667, 0.0673], ["N", 0.5, 0.5, 0.0673], ["N", 0.6667, 0.8333, 0.0673], ["N", 0.5, 0.0, 0.0673], ["N", 0.6667, 0.3333, 0.0673], ["N", 0.8333, 0.6667, 0.0673], ["N", 0.8333, 0.1667, 0.0673], ["Ga", 0.0, 0.5, 0.108], ["Ga", 0.1667, 0.8333, 0.108], ["Ga", 0.0, 0.0, 0.108], ["Ga", 0.1667, 0.3333, 0.108], ["Ga", 0.3333, 0.6667, 0.108], ["Ga", 0.3333, 0.1667, 0.108], ["Ga", 0.5, 0.5, 0.108], ["Ga", 0.6667, 0.8333, 0.108], ["Ga", 0.5, 0.0, 0.108], ["Ga", 0.6667, 0.3333, 0.108], ["Ga", 0.8333, 0.6667, 0.108], ["Ga", 0.8333, 0.1667, 0.108], ["N", 0.1667, 0.6667, 0.1214], ["N", 0.3333, 1.0, 0.1214], ["N", 0.1667, 0.1667, 0.1214], ["N", 0.3333, 0.5, 0.1214], ["N", 0.5, 0.8333, 0.1214], ["N", 0.5, 0.3333, 0.1214], ["N", 0.6667, 0.6667, 0.1214], ["N", 0.8333, 1.0, 0.1214], ["N", 0.6667, 0.1667, 0.1214], ["N", 0.8333, 0.5, 0.1214], ["N", 0.0, 0.8333, 0.1214], ["N", 1.0, 0.3333, 0.1214], ["Ga", 0.1667, 0.6667, 0.1621], ["Ga", 0.3333, 1.0, 0.1621], ["Ga", 0.1667, 0.1667, 0.1621], ["Ga", 0.3333, 0.5, 0.1621], ["Ga", 0.5, 0.8333, 0.1621], ["Ga", 0.5, 0.3333, 0.1621], ["Ga", 0.6667, 0.6667, 0.1621], ["Ga", 0.8333, 1.0, 0.1621], ["Ga", 0.6667, 0.1667, 0.1621], ["Ga", 0.8333, 0.5, 0.1621], ["Ga", 0.0, 0.8333, 0.1621], ["Ga", 1.0, 0.3333, 0.1621], ["N", 0.0, 0.5, 0.1754], ["N", 0.1667, 0.8333, 0.1754], ["N", 0.0, 0.0, 0.1754], ["N", 0.1667, 0.3333, 0.1754], ["N", 0.3333, 0.6667, 0.1754], ["N", 0.3333, 0.1667, 0.1754], ["N", 0.5, 0.5, 0.1754], ["N", 0.6667, 0.8333, 0.1754], ["N", 0.5, 0.0, 0.1754], ["N", 0.6667, 0.3333, 0.1754], ["N", 0.8333, 0.6667, 0.1754], ["N", 0.8333, 0.1667, 0.1754], ["Ga", 0.0, 0.5, 0.2161], ["Ga", 0.1667, 0.8333, 0.2161], ["Ga", 0.0, 0.0, 0.2161], ["Ga", 0.1667, 0.3333, 0.2161], ["Ga", 0.3333, 0.6667, 0.2161], ["Ga", 0.3333, 0.1667, 0.2161], ["Ga", 0.5, 0.5, 0.2161], ["Ga", 0.6667, 0.8333, 0.2161], ["Ga", 0.5, 0.0, 0.2161], ["Ga", 0.6667, 0.3333, 0.2161], ["Ga", 0.8333, 0.6667, 0.2161], ["Ga", 0.8333, 0.1667, 0.2161], ["N", 0.1667, 0.6667, 0.2294], ["N", 0.3333, 1.0, 0.2294], ["N", 0.1667, 0.1667, 0.2294], ["N", 0.3333, 0.5, 0.2294], ["N", 0.5, 0.8333, 0.2294], ["N", 0.5, 0.3333, 0.2294], ["N", 0.6667, 0.6667, 0.2294], ["N", 0.8333, 1.0, 0.2294], ["N", 0.6667, 0.1667, 0.2294], ["N", 0.8333, 0.5, 0.2294], ["N", 0.0, 0.8333, 0.2294], ["N", 1.0, 0.3333, 0.2294], ["H", 0.3333, 1.0, 0.2506], ["H", 0.1667, 0.1667, 0.2506], ["H", 0.3333, 0.5, 0.2506], ["H", 0.5, 0.8333, 0.2506], ["H", 0.6667, 0.6667, 0.2506], ["H", 0.6667, 0.1667, 0.2506], ["H", 0.8333, 0.5, 0.2506], ["H", 0.0, 0.8333, 0.2506], ["H", 1.0, 0.3333, 0.2506], ["N", 0.1114, 0.8732, 0.68], ["La", 0.0569, 0.1579, 0.9354], ["O", 0.6852, 0.34, 0.9628], ["N", 0.7356, 0.6852, 0.6719], ["O", 0.7642, 0.5855, 0.7839], ["Ta", 0.4634, 0.4194, 0.8266], ["O", 0.5411, 0.6715, 0.7179], ["O", 0.8413, 0.1508, 0.9614], ["O", 0.834, 0.2084, 0.6208], ["Ta", 0.7625, 0.1175, 0.7136], ["O", 0.2567, 0.2188, 0.9038], ["N", 0.9553, 0.2029, 0.7221], ["Ta", 0.7269, 0.7668, 0.7058], ["O", 0.9757, 0.5055, 0.6217], ["La", 0.2635, 0.6374, 0.7672], ["N", 0.4778, 0.1407, 0.6941], ["N", 0.0473, 0.4109, 0.6633], ["La", 0.2347, 0.0749, 0.8612], ["La", 0.6653, 0.6814, 0.9288], ["O", 0.8187, 0.7335, 0.7348], ["O", 0.3203, 0.6416, 0.6236], ["O", 0.5278, 0.5151, 0.6205], ["Ta", 0.0271, 0.2486, 0.6808], ["O", 0.1567, 0.8506, 0.623], ["La", 0.9075, 0.5803, 0.7513], ["O", 0.8159, 0.7127, 0.8891], ["O", 0.6584, 0.0518, 0.7498], ["Ta", 0.8532, 0.4991, 0.9448], ["O", 0.3009, 0.5836, 0.8912], ["O", 0.865, 0.1218, 0.8068], ["O", 0.1242, 0.909, 0.8982], ["N", 0.5362, 0.428, 0.7236], ["Ta", 0.8447, 0.3447, 0.6449], ["N", 0.3089, 0.3692, 0.8514], ["La", 0.2496, 0.6688, 0.8517], ["N", 0.0756, 0.3725, 0.7736], ["O", 0.8005, 0.2037, 0.6768], ["Ta", 0.3393, 0.1827, 0.7809], ["O", 0.0518, 0.9022, 0.8258], ["O", 0.9848, 0.4705, 0.966], ["N", 0.649, 0.847, 0.9585], ["La", 0.2619, 0.9246, 0.7151], ["O", 0.7597, 0.4335, 0.6736], ["La", 0.5781, 0.5899, 0.7649], ["O", 0.4961, 0.3997, 0.6699], ["Ta", 0.9406, 0.3093, 0.8065], ["O", 0.5065, 0.7509, 0.7733], ["Ta", 0.6686, 0.5153, 0.6459], ["Ta", 0.667, 0.017, 0.9457], ["La", 0.248, 0.9276, 0.9421], ["O", 0.5147, 0.0282, 0.9609], ["O", 0.5153, 0.8639, 0.8537], ["N", 0.83, 0.6464, 0.9578], ["Ta", 0.2929, 0.403, 0.889], ["O", 0.3561, 0.8447, 0.675], ["N", 0.021, 0.603, 0.9178], ["La", 0.2967, 0.3999, 0.6409], ["O", 0.3103, 0.1987, 0.6207], ["O", 0.8159, 0.3566, 0.7852], ["Ta", 0.6058, 0.3241, 0.7029], ["O", 0.0909, 0.338, 0.9013], ["O", 0.5872, 0.1147, 0.8027], ["O", 0.1462, 0.7006, 0.7369], ["N", 0.7386, 0.9458, 0.6981], ["N", 0.4855, 0.208, 0.7586], ["La", 0.9128, 0.3855, 0.8788], ["La", 0.3752, 0.0608, 0.649], ["O", 0.3378, 0.1537, 0.9607], ["Ta", 0.1759, 0.8529, 0.8087], ["O", 0.1714, 0.3537, 0.961], ["O", 0.4947, 0.9806, 0.6228], ["O", 0.1819, 0.1743, 0.7586], ["O", 0.4755, 0.4843, 0.904], ["O", 0.7473, 0.4135, 0.9113], ["La", 0.5023, 0.3134, 0.9304], ["O", 0.2636, 0.8918, 0.8454], ["La", 0.1972, 0.5644, 0.938], ["O", 0.0361, 0.9811, 0.9612], ["La", 0.5363, 0.8194, 0.6531], ["N", 0.9981, 0.6285, 0.8597], ["O", 0.3652, 0.8685, 0.9056], ["La", 0.5969, 0.9093, 0.8061], ["N", 0.2563, 0.7584, 0.9697], ["Ta", 0.1345, 0.3004, 0.7438], ["O", 0.5172, 0.496, 0.9593], ["O", 0.8217, 0.6565, 0.6221], ["La", 0.9657, 0.8855, 0.6489], ["La", 0.1526, 0.6772, 0.6561], ["O", 0.7062, 0.8582, 0.6216], ["O", 0.239, 0.9745, 0.7775], ["Ta", 0.6579, 0.213, 0.764], ["Ta", 0.5857, 0.2259, 0.8365], ["O", 0.5717, 0.6148, 0.8198], ["O", 0.7819, 0.2715, 0.8397], ["N", 0.3938, 0.1928, 0.8201], ["N", 0.2144, 0.3181, 0.6965], ["O", 0.4027, 0.5771, 0.6719], ["O", 0.0614, 0.42, 0.8355], ["N", 0.7421, 0.3092, 0.7285], ["N", 0.5069, 0.1373, 0.8717], ["N", 0.6279, 0.4154, 0.8405], ["Ta", 0.5186, 0.9743, 0.8836], ["Ta", 0.4111, 0.4722, 0.7036], ["O", 0.3097, 0.4791, 0.7391], ["O", 0.0389, 0.1382, 0.6526], ["O", 0.0412, 0.6767, 0.7958], ["O", 0.3945, 0.3848, 0.788], ["Ta", 0.9868, 0.7175, 0.8922], ["La", 0.8258, 0.6492, 0.8284], ["N", 0.6831, 0.0308, 0.9061], ["O", 0.3166, 0.778, 0.8059], ["N", 0.682, 0.3561, 0.6254]]}, "definitions": "The barrier for holes is the channel's valence edge less the insulator's, and that for electrons is the insulator's conduction edge less the channel's. By our own rule, the glass's valence edge passes over one filled level for every 20 anions, which in oxides usually puts it 0.2 to 0.7 eV under the highest, and with nitrogen can put it further. Its conduction edge passes over up to as many empty levels that are spread over fewer than ten atoms.", "run_times": ["r²SCAN and HSE06 on the channel's crystal (4 atoms): 11 s on 16 vCPUs (Intel Xeon).", "melt, quench and vibrations of the glass with PET-MAD, 6 runs (93 atoms): 2,244 to 2,349 s each on 4 vCPUs (AMD EPYC).", "r²SCAN relaxation of the glass in the DFT code, 6 runs (93 atoms): 164 to 508 s each on 16 vCPUs (AMD EPYC, Intel Xeon).", "levels of the glass in the DFT code, once with HSE06 and twice with dielectric-dependent PBE0, 6 runs (93 atoms): 208 to 1,402 s each on 16 vCPUs (AMD EPYC, Intel Xeon).", "melt and quench of the insulator on the channel with PET-MAD, 10 runs (280 atoms): 1,127 to 1,968 s each on 16 vCPUs (AMD EPYC).", "r²SCAN relaxation of the stack in the DFT code, 10 runs (370 atoms): 509 to 1,517 s each on 16 vCPUs (AMD EPYC, Intel Xeon)."]}